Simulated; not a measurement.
{"formula": "LaMg4Cu2", "space_group": "P4_2/mnm", "property": "relaxed structure and formation energy", "method": {"name": "r²SCAN", "program": "dft", "known_error": "On alloys and other crystals with few anions or none in our tests, it missed measured formation enthalpies by 0.05 eV per atom and volumes by 1.5% on average. Its competing phases and elements may have used any of our builds. Put on one zero, their energies agreed within 0.13 meV per atom in nine of ten, but about one magnetic run in fifty ended in another state."}, "notes": ["A learned potential took the relaxation's first steps, and DFT finished it. No distortion of lower symmetry was looked for, except any that an order of spins or orbitals brings, so the crystal may be unstable against one.", "The hull is built from a list of measured and predicted phases of these elements, in the same method. Most of those were relaxed by a learned potential and then loosely by DFT, which in a few left the potential's cell as it was.", "In our tests the cohesive energies of 22 transition metals missed by 0.4 eV per atom on average, and a compound carries its elements' errors in proportion.", "The states at the Fermi level are averaged over about 0.1 eV.", "The formation energy is relative to double hcp La, hcp Mg and fcc Cu.", "Our list of phases has no other structure of this formula, so none was compared."], "structure": {"cell": {"a": 8.063, "c": 4.538}, "sites": [["La", "2a", 0, 0, 0], ["Mg", "8i", 0.1646, 0.5841, 0], ["Cu", "4f", 0.2711, 0.2711, 0]], "relaxed_in": "r²SCAN", "before_relaxation": {"source": "a calculated one from the Alexandria database", "space_group": "P4_2/mnm", "cell": {"a": 8.304, "c": 4.348}, "sites": [["La", "2a", 0, 0, 0], ["Mg", "8i", 0.1655, 0.5857, 0], ["Cu", "4f", 0.2823, 0.2823, 0]]}}, "values": {"formation_energy_eV_per_atom": -0.113, "energy_above_hull_meV_per_atom": 28, "cohesive_energy_eV_per_atom": 2.77, "band_gap_eV": 0.0, "states_at_fermi_level_per_eV_per_atom": 0.47, "unenhanced_sommerfeld_coefficient_mJ_per_K2_per_mol_of_atoms": 1.1, "density_g_per_cm3": 4.09, "volume_Å3_per_atom": 21.07, "magnetic_order": "none", "dimensions_of_bonding": 3, "is_polar": false, "nearest_neighbours_Å": {"Mg–Cu": 2.67, "La–Cu": 3.09}, "neighbours": {"La": "6 Cu (2 at 3.09 and 4 at 3.46 Å) and 12 Mg (8 at 3.59 and 4 at 3.61 Å)", "Mg": "3 Cu (1 at 2.67 and 2 at 2.77 Å), 6 Mg (1 at 2.87, 1 at 2.98 and 4 at 3.10 Å) and 3 La (2 at 3.59 and 1 at 3.61 Å)", "Cu": "6 Mg (2 at 2.67 and 4 at 2.77 Å) and 3 La (1 at 3.09 and 2 at 3.46 Å)"}, "lowest_mixture_of_other_formulas": [{"formula": "LaMg3", "space_group": "Fm-3m", "share_of_atoms": 0.571, "formation_energy_eV_per_atom": -0.152, "structure_is_from": "the Materials Project"}, {"formula": "MgCu2", "space_group": "Fd-3m", "share_of_atoms": 0.429, "formation_energy_eV_per_atom": -0.126, "structure_is_from": "the Materials Project"}], "energy_above_that_mixture_meV_per_atom": 28}, "notes_on_the_results": {"notes": ["No lower state came from starting with parallel or opposed spins."]}, "run_times": {"relaxation_and_ground_state": ["The learned potential PET-MAD, first guess at the structure, which DFT may not use (14 atoms): 13 s on 4 vCPUs (AMD EPYC).", "r²SCAN single point, 10 runs: from 10 s (14 atoms, 108 k-points, light settings) to 79 s (28 atoms, 64 k-points, spin-polarised, light settings) on 4 vCPUs, summing to 4.4 min.", "r²SCAN relaxation (14 atoms, 160 k-points, 11 steps): 38 s on 4 vCPUs (AMD EPYC).", "r²SCAN single point with band energies (14 atoms, 160 k-points, bands at 84 k-points): 85 s on 4 vCPUs (AMD EPYC 7R43).", "Together these used 27 vCPU-minutes."]}}